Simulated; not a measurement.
{"formula": "LiCl", "space_group": "Fm-3m", "property": "refractive index and optical absorption", "method": {"name": "r²SCAN by independent particles, moved to HSE06's gap, without excitons, local fields, phonons or spin–orbit coupling", "program": "dft", "known_error": "In our tests on 54 crystals with direct gaps over 1.2 eV, it missed the refractive index measured below the gap by 3% on average, while Abbe numbers were about a quarter too high, and absorption near the edge was often only half the measured."}, "notes": ["The onsets rest on HSE06's gap, which is too narrow in such halides, and leave out excitons, which lower a real edge and so take back part of that error. In our tests on five, that gap lay from 1.5 eV under the measured edge of absorption to 0.3 above it.", "The remaining notes are on the crystal's structure and ground state.", "The gap of a halide in r²SCAN is typically 25 to 35% too narrow, by our tests."], "values": {"refractive_index_at_long_wavelengths": 1.71, "electronic_permittivity": 2.93, "refractive_index_at_589_nm": 1.73, "abbe_number": 52, "onset_of_direct_absorption_at_1_per_μm_eV": 7.79, "onset_above_band_gap_eV": 0.01, "onset_of_direct_absorption_at_10_per_μm_eV": 8.3, "direct_absorption_at_589_nm_per_μm": 0, "efficiency_of_an_ideal_solar_cell_0.5_μm_thick_by_direct_absorption_percent": 0.0}, "measured": ["The measured optical gap is 8.6 eV, at an unstated temperature, from the lowest absorption peak, taken here to be of the form with space group Fm-3m (quoted by Onishi and Fu, arXiv:2406.06783, 2024).", "The measured electronic permittivity is 2.78 (quoted by Onishi and Fu, arXiv:2406.06783, 2024).", "The measured refractive index is 1.662, for light of 589 nm, by the immersion method (quoted by Li, Journal of Physical and Chemical Reference Data, 1976).", "A measured optical gap includes the effect of vibrations, which usually narrow it, by as much as 1 eV in the widest gaps. The exciton's binding lowers it too, and only some calculations include that. It can lie above a calculated one where the gap is indirect or forbidden, or where it is read from a Tauc plot, which depends on the kind of transition that is assumed.", "An index that is measured with visible or near-infrared light lies above its long-wavelength limit, and the more so the nearer the light is to the gap.", "Measured: electronic permittivity 2.78.", "Measured: electronic permittivity 2.7 (NaCl type, infrared reflectivity oscillator fit).", "Measured: electronic permittivity 2.7 (table mostly at 300 K).", "Measured: refractive index 1.646 (long-wavelength limit, n infinity).", "Measured: refractive index 1.662 (at 589 nm, 298 K)."], "structure": {"cell": {"a": 5.113}, "sites": [["Li", "4a", 0, 0, 0], ["Cl", "4b", 0.5, 0.5, 0.5]], "relaxed_in": "r²SCAN", "starting_structure": "a measured one from the Crystallography Open Database"}, "ground_state": {"method": "r²SCAN", "program": "dft", "energy_above_hull_meV_per_atom": 0, "magnetic_order": "none"}, "notes_on_the_results": {"notes": ["Every transition is moved up by 0.50 eV, which makes the least direct gap 7.79 eV, as in HSE06. That is also its band gap, to within 0.02 eV.", "The transition across r²SCAN's least direct gap, at Γ, is allowed: its Kane energy 2|p|²/m is 11.75 eV, as a mean over polarisations. That is summed over the 3 transitions within about 0.03 eV of the lowest.", "Up to 15 eV, the mean ε₂, smoothed by 0.1 eV, has peaks of 7.4 at 10.3 eV and 7.7 at 11.2 eV."]}, "run_times": {"this_property": ["HSE06 single point with band energies (2 atoms, 5×5×5 k-mesh, bands at 2 k-points): 5 s on 16 vCPUs (Intel Xeon).", "r²SCAN single point with independent-particle optics (2 atoms, 8×8×8 k-mesh, 14 bands, k·p interpolation between the k-points): 10 s on 4 vCPUs (AMD EPYC).", "r²SCAN single point with independent-particle optics (2 atoms, 8×8×8 k-mesh, 1 k-point for the optics, 6 empty bands): 2 s on 4 vCPUs (AMD EPYC).", "Together these used 2.1 vCPU-minutes."]}}